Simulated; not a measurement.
{"formula": "RbNiPaTe3", "space_group": "P2_1/m", "property": "magnetic ordering temperature, exchange couplings and magnons", "method": {"name": "r²SCAN linear response, with a classical Monte Carlo", "program": "The DFT code and UppASD 6.0.2"}, "notes": ["The spins are turned slightly, with all the electrons free to relax, and the energy is mapped on E = −Σ J e·e over pairs of unit vectors, so a positive J favours parallel spins.", "The response is on a k-mesh of 270 points, with 132 empty bands and a smearing of 0.1 eV.", "The Curie–Weiss temperature is much rougher than an ordering temperature, and can have the wrong sign where couplings compete.", "The remaining notes are on the crystal's structure and ground state.", "Few compounds of Pa have been made, so a missing competing phase is likelier than usual.", "A partly filled 5f shell has several states in r²SCAN, and a calculation can end in one that is up to 0.1 eV per atom above the lowest, with another gap and another ranking of the magnetic orders. In our tests, r²SCAN's volumes for metals with moments on uranium, plutonium or americium ran from 6% too small to 15% too large.", "The ground state's moments on protactinium are the spins alone, without the orbital moments that spin–orbit coupling brings. The real moments on protactinium, and their order, may be quite different, and in many such metals they vanish.", "DFT can miss strong correlation in the 5f bands of protactinium, so the real states at the Fermi level may be quite different."], "caution": "Some of these results are doubtful; see the notes after them.", "structure": {"cell": {"a": 9.888, "b": 4.155, "c": 10.438, "beta": 113.16}, "sites": [["Rb", "2e", 0.2302, 0.25, 0.2679], ["Ni", "2e", 0.1121, 0.25, 0.6428], ["Pa", "2e", 0.7034, 0.25, 0.1685], ["Te", "2e", 0.0968, 0.25, 0.8782], ["Te", "2e", 0.5345, 0.25, 0.8428], ["Te", "2e", 0.825, 0.25, 0.4732]], "relaxed_in": "r²SCAN+rVV10", "starting_structure": "a calculated one from the Alexandria database"}, "values": {"curie_temperature_K": null}, "ground_state": {"method": "r²SCAN+rVV10", "program": "dft", "energy_above_hull_meV_per_atom": 52, "magnetic_order": "ferrimagnetic", "kind_of_order_is_decided_in_this_method": false}, "notes_on_the_results": {"notes": ["Because of the f moments of Pa, none of the figures below is given as a value.", "In this calculation it is a metal. Its spins are Pa 0.31 μB, within atomic spheres. The moment on Ni (0.21 μB) counts as induced, and not as a spin. Spin–orbit coupling is left out, and the functional describes the f moments of Pa badly, so what follows may be far from the truth.", "The chief couplings in meV, each with the first atom's number of such neighbours: Pa–Pa +4.62 (2 at 4.16 Å), +1.69 (2 at 4.66 Å), −0.55 (2 at 7.39 Å), +0.45 (2 at 7.50 Å), +0.05 (2 at 8.21 Å), +0.32 (2 at 8.31 Å).", "All of one atom's couplings add up to: Pa +13.3 meV. The model fades them out between 7 and 14 Å, and each sum is of the faded ones, though the chief couplings are given whole.", "Cooled in UppASD, the model ends in another collinear order, 0.88 meV per spin below this order. That gain is 11.7% of the cooled state's energy. In that state the Pa–Pa pairs at 7.39 Å that are parallel in this order have a mean cosine of −1.00, and the Pa–Pa pairs at 9.45 Å that are parallel in this order have a mean cosine of −1.00.", "In a classical Monte Carlo (UppASD) the cooled state orders at 27 K, against 58 K in mean field. That state isn't the collinear order that was calculated. In one direction its order has next to no stiffness, since its layers or chains are hardly coupled or since couplings cancel, and a lone layer or chain of such spins never quite orders. So the Monte Carlo's figure is only an estimate: the temperature at which the order spreads across the finite sample that was simulated, or across one of its layers. Whether and where the real crystal orders would depend on its anisotropy and on quantum fluctuations, which are left out. The Curie–Weiss temperature is +51 K.", "The remaining notes are on the crystal's structure and ground state.", "DFT often gives a metal weak moments that the real one lacks, so this one's may not be real.", "Spin–orbit coupling takes the ground state's density of states at the Fermi level from 0.33 to 0.49 per eV per atom.", "Spin–orbit coupling takes the ground state's largest spin moment from 0.31 to 0.19 μB."]}, "run_times": {"this_property": ["r²SCAN single point (12 atoms, 40 k-points, spin-polarised, light settings): 34 s on 4 vCPUs (Intel Xeon).", "r²SCAN single point with exchange couplings (12 atoms, 270 k-points, spin-polarised): 55 min on 32 vCPUs (Intel Xeon).", "UppASD, classical Heisenberg Monte Carlo temperature scan with the model's ground state (2 spins and 64 couplings per cell, supercells of some thousands of spins): 29 s on 16 vCPUs (AMD EPYC).", "Together these used 29 vCPU-hours."]}}